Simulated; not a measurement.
{"material": "amorphous Al₆₈Ti₂₀Si₁₂ oxide", "nominal_atomic_percent": {"Al": 25.56, "O": 62.41, "Si": 4.51, "Ti": 7.52}, "how_its_cells_were_made": "The learned potential PET-MAD-S 1.6 cooled 6 melts of about 102 atoms (starting temperature 2900 to 3400 K) at 64 to 75 K/ps, with its pressure corrected to DFT's, to 45% of their starting temperature, and then to 300 K in a few ps. VASP, in r²SCAN+rVV10 without spin, then relaxed each glass's atoms and volume at 0 K. Springs kept the hot anions from pairing. So fast a quench leaves more disorder than a real glass has, and the composition may really crystallise or unmix.", "cell": "Number 1 of 6. One cell's values scatter about the glass's.", "atoms_in_the_cell": {"Al": 26, "O": 63, "Si": 4, "Ti": 8}, "structure": {"method": "A learned potential's quench, last relaxed in r²SCAN+rVV10 by our DFT code.", "cubic_cell_side_angstrom": 10.247, "positions_angstrom": {"Al": [[2.67, 1.87, 3.03], [8.77, 8.63, 0.68], [2.41, 5.73, 5.74], [5.31, 0.95, 8.88], [8.65, 5.72, 9.42], [6.03, 7.19, 2.03], [0.81, 8.38, 7.13], [4.17, 3.6, 4.58], [1.43, 9.37, 1.99], [9.53, 3.18, 9.73], [6.17, 3.31, 6.94], [2.36, 9.83, 5.0], [6.39, 1.4, 1.67], [4.3, 1.01, 6.03], [1.13, 7.4, 3.87], [8.61, 9.0, 7.86], [8.16, 2.79, 4.4], [7.85, 4.29, 1.97], [8.2, 1.58, 7.3], [4.23, 9.88, 1.3], [8.09, 7.78, 3.78], [0.36, 3.72, 2.18], [0.27, 0.49, 9.43], [9.43, 1.2, 1.88], [6.54, 5.83, 7.66], [0.47, 6.25, 1.1]], "O": [[7.35, 4.34, 3.79], [9.52, 5.16, 2.01], [6.11, 7.54, 7.34], [4.86, 5.08, 3.98], [0.76, 7.66, 2.1], [3.98, 1.48, 7.78], [2.18, 5.95, 3.85], [4.22, 6.81, 2.17], [5.11, 0.95, 0.38], [5.7, 0.15, 5.48], [10.2, 9.87, 0.74], [2.22, 8.82, 3.64], [1.05, 6.96, 5.82], [9.76, 8.22, 4.24], [0.02, 4.37, 5.63], [5.41, 0.05, 2.73], [4.18, 4.8, 0.53], [3.8, 6.8, 6.07], [1.93, 0.8, 9.26], [9.63, 1.75, 5.08], [8.96, 2.83, 2.72], [8.36, 5.41, 7.65], [2.86, 8.88, 0.55], [6.42, 3.13, 1.33], [6.61, 5.59, 1.54], [8.27, 6.32, 4.97], [1.67, 4.82, 1.48], [5.79, 4.32, 8.37], [8.38, 10.22, 6.64], [9.37, 1.77, 8.68], [0.12, 0.25, 3.11], [5.51, 8.51, 0.84], [2.67, 3.98, 5.42], [9.39, 7.62, 7.14], [8.16, 4.17, 10.21], [0.13, 2.38, 0.81], [0.15, 4.66, 9.3], [2.72, 0.5, 1.99], [2.16, 5.37, 7.57], [9.44, 7.04, 0.02], [7.77, 8.95, 9.41], [7.83, 7.94, 2.01], [7.71, 9.52, 4.16], [6.85, 6.35, 9.43], [4.24, 7.22, 9.07], [5.0, 2.66, 5.77], [2.71, 3.22, 9.21], [7.74, 2.88, 6.18], [6.93, 1.69, 3.65], [3.8, 3.16, 2.92], [1.51, 2.15, 7.01], [6.22, 5.08, 6.06], [5.2, 9.52, 8.47], [3.54, 9.57, 6.23], [2.93, 1.24, 4.72], [6.38, 7.05, 3.83], [0.83, 9.7, 5.86], [1.23, 2.81, 3.43], [6.59, 1.81, 8.07], [2.34, 8.28, 8.07], [1.82, 6.64, 10.06], [7.91, 0.61, 1.28], [10.24, 9.41, 8.39]], "Si": [[2.79, 7.81, 9.57], [2.48, 1.93, 8.29], [6.39, 5.51, 4.49], [6.38, 0.22, 4.07]], "Ti": [[1.03, 2.92, 5.39], [6.02, 8.12, 9.36], [9.44, 5.98, 6.23], [4.25, 8.07, 7.14], [9.55, 10.08, 4.8], [2.04, 4.89, 9.2], [5.85, 4.52, 0.13], [3.43, 5.29, 2.42]]}}, "density": {"method": "The volume that VASP's r²SCAN+rVV10 gave after the learned potential's quench.", "known_error": "It was 4% from the measured density (root mean square) in 45 oxide glasses and dense films.", "g_per_cm3": 3.4}, "thermal_conductivity": {"method": "Calculated by the harmonic theory of Allen and Feldman, in r²SCAN+rVV10 without spin, by our plane-wave PAW DFT code. That relaxed the cell's atoms again at its volume, to 0.003 eV/Å, and found its force constants by perturbation theory, at 500 eV and Γ. They were interpolated to 4×4×4 wavevectors, with the long-ranged forces of the Born charges. A mode's diffusivity sums its couplings to the others by the heat flux, and we gave that sum's delta function a Gaussian's standard deviation of 1.4 meV, which is four spacings of the lower half of the modes. The modes have Bose–Einstein statistics, and the structure is frozen at every temperature. Anharmonicity, the long free paths of sound waves, any electrons' heat and a film's interfaces are left out.", "known_error": "It usually reads low, and it failed its check on films. For about 55 bulk oxide glasses at room temperature, it gave a median 0.8 of the measured value, and 0.65 to 1.1 for eight in ten. About a quarter of those were measured as diffusivities, which we multiplied by our own heat capacities. For 19 oxide and nitride films the median was 0.8 too, but that range was 0.5 to 1.6, and it predicted the changes between one laboratory's films no better than assuming none. In–Zn and In–Ga–Zn oxides read 0.45 to 0.75, and no oxide of Hf or Zr could be checked. Other temperatures are nearly unchecked, and the cold values can be much lower still, as Si₃N₄'s was at 100 K.", "at_300_k_w_per_m_k": 1.4, "along_x_y_and_z_at_300_k_w_per_m_k": [1.3, 1.53, 1.39], "by_temperature_w_per_m_k": {"100 K": 0.538, "150 K": 0.851, "200 K": 1.09, "250 K": 1.27, "300 K": 1.4, "400 K": 1.57, "500 K": 1.67, "600 K": 1.73}}, "dielectric_response": {"method": "Perturbation theory in r²SCAN+rVV10 by our DFT code, on a shifted 2×2×2 mesh, with the ions' part from the harmonic modes at Γ. One soft mode can dominate that part in a cell.", "known_error": "These weren't themselves checked against measurements. In 356 oxide cells both constants were a median 2% above those of a method in VASP, whose static constant erred by about 25% against measured oxides. That one was 1.6 to 1.8 times too high for five of nine films with much La or Zr, and only 0.4 to 0.6 of the four highest measured constants, those of Nb₂O₅, SrTa₂O₆, LaLuO₃ and a bismuth borate.", "electronic_dielectric_constant": 3.39, "static_dielectric_constant": 13.5, "mean_born_charges_e": {"Al": 2.96, "O": -1.99, "Si": 3.5, "Ti": 4.34}}, "run_times": ["r²SCAN+rVV10 relaxation, perturbation theory with a field and Allen–Feldman sums in our DFT code (101 atoms): 356 s on 16 vCPUs (AMD EPYC)."]}